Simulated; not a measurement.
{"formula": "Fe5Ga2B2", "space_group": "Cmce", "property": "surface energy and work function", "of": {"face": "(1 1 0)", "termination": "half a plane of Fe, with Fe at 0.34 Å and B at 0.59 Å beneath it as cut"}, "method": {"name": "r²SCAN on a slab", "program": "dft", "known_error": "In our r²SCAN tests on four faces of Fe and Ni, work functions were 0.25 to 1.0 eV too low, and Fe's mean surface energy matched measurement; other magnets' are untested."}, "notes": ["The slab was started in the crystal's magnetic order, and no other was tried at the face.", "The surface stress is rough: in our test on one face of a metal, it went from 0.8 to 1.9 N/m with the mesh and the thickness.", "The moments are sizes, for each element's outermost atoms, however deep those lie. Each is within a sphere whose radius is about 0.4 of its atom's shortest bond, so a change in that bond at the face changes the value by that alone.", "The cut leaves half of one plane on each side, and a face that ends in a whole plane can have very different values.", "The cut breaks 26.1 Fe–Fe (2.43 to 2.88 Å), 18.3 Fe–Ga (2.54 to 2.92 Å), 15.6 Fe–B (2.14 to 2.21 Å), 5.2 Ga–Ga (2.83 Å) and 2.6 B–B (1.80 Å) bonds per nm², for the two new faces together.", "The slab is bare and stoichiometric. A learned potential (PET-OMat) chose its cut and starting positions, from which r²SCAN relaxed it. A reconstruction may have been missed, and no other thickness was tried.", "The remaining notes are on the crystal's structure and ground state.", "r²SCAN puts the magnetic metals Cr, Fe and Co too low in energy beside many of their compounds, so one that has been made can seem unstable, most of all where that element is among its competing phases.", "r²SCAN can give a metal moments that are too large, or that the real one lacks, and can choose the wrong order."], "values": {"surface_energy_J_per_m2": 1.95, "work_function_eV": 4.34, "tensile_surface_stress_averaged_over_directions_N_per_m": 3.3, "outer_atoms_move_out_from_slab_middle_A": {"Fe": 0.02}, "moment_within_spheres_of_topmost_atoms_μB": {"Fe": 2.93}, "their_moment_within_spheres_in_the_crystal_μB": {"Fe": 2.54}}, "structure": {"cell": {"a": 12.871, "b": 5.538, "c": 5.473}, "sites": [["Fe", "4a", 0, 0, 0], ["Fe", "16g", 0.1067, 0.173, 0.3228], ["Ga", "8d", 0.2272, 0, 0], ["B", "8f", 0, 0.1168, 0.6145]], "relaxed_in": "r²SCAN", "starting_structure": "a calculated one from the Alexandria database", "slab": {"atoms": 108, "thickness_A": 15.3, "surface_cell": {"a": 5.47, "b": 14.01, "gamma": 90.0}}}, "ground_state": {"method": "r²SCAN", "program": "dft", "energy_above_hull_meV_per_atom": 74, "magnetic_order": "antiferromagnetic"}, "notes_on_the_results": {"notes": ["Another cut of this face gives 1.96 J/m², as the mean of its two sides."]}, "run_times": {"this_property": ["The learned potential PET-OMat, first guess at the structure, which DFT may not use (36 atoms): 9 s on 4 vCPUs (Intel Xeon).", "The learned potential PET-OMat, screening and relaxations of candidate slabs, 5 runs: from 9 s (at most 96 atoms) to 3.6 min (at most 112 atoms, 5 faces) on 16 vCPUs (Intel Xeon), summing to 8.4 min.", "r²SCAN relaxation in a fixed cell (36 atoms, 49 k-points, spin-polarised, cell with vacuum, 5 steps): 6 s on one H100 GPU.", "r²SCAN single point (36 atoms, 100 k-points, spin-polarised, cell with vacuum): 6 s on one H100 GPU.", "r²SCAN single point (36 atoms, 600 k-points, spin-polarised): 66 s on 16 vCPUs (AMD EPYC).", "r²SCAN relaxation in a fixed cell, 3 runs (21 k-points, spin-polarised, cell with vacuum): from 4.1 min (72 atoms, 7 steps) to 22 min (108 atoms, 6 steps) on 16 vCPUs (Intel Xeon), summing to 36 min.", "r²SCAN single point, 5 runs (spin-polarised): from 1.7 min (36 atoms, 600 k-points) to 23 min (108 atoms, 40 k-points, cell with vacuum) on 16 vCPUs (Intel Xeon), summing to 48 min.", "Together these used 25 vCPU-hours and 11 s of an H100.", "These runs were for 4 cuts of its faces together."]}}